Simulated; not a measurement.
{"formula": "Cs2AgBiCl6", "space_group": "Fm-3m", "property": "an insulator's quasiparticle gap, with spin–orbit coupling", "method": {"name": "G₀W₀ with spin–orbit coupling, starting from the crystal as relaxed in r²SCAN+rVV10", "program": "dft", "run_in": "G₀W₀ with spin–orbit coupling", "as_run": ["G₀W₀ from r²SCAN, by the DFT code, on the structure that r²SCAN+rVV10 relaxed in the DFT code, with the screening's full dependence on frequency and without phonons. Each band edge is then moved as spin–orbit coupling moves it in r²SCAN."], "by_quantity": ["band gap, least direct gap: G₀W₀ from r²SCAN, plus r²SCAN's shift by spin–orbit coupling"], "in_general": "One step of many-body perturbation theory corrects the band edges, usually r²SCAN's. With elements beyond Ni, each then moves as spin–orbit coupling moves it in r²SCAN. Excitons and phonons are left out. On 23 heavy-atom crystals it missed measured gaps by 0.2 eV on average and 0.9 at worst, mostly too wide. Beyond those, CsF's was 0.8 too narrow. Those tests extrapolated the basis, where this calculation takes the DFT code's correction for it, and their errors needn't hold where compact d or f levels form a band edge. The DFT code calculates the quasiparticle levels, and r²SCAN's with and without the coupling. Our own scripts extrapolate the first in k-points, apply the DFT code's correction for the incomplete basis, interpolate them onto the crystal's denser bands, and add the coupling's effect.", "caveats": ["No parameter was fitted to measurement, but r²SCAN is G₀W₀'s usual start here because it came nearest to measured gaps in tests, which may have included this crystal."]}, "notes": ["G₀W₀ from r²SCAN, by the DFT code, on the structure that r²SCAN+rVV10 relaxed in the DFT code, with the screening's full dependence on frequency and without phonons. Each band edge is then moved as spin–orbit coupling moves it in r²SCAN."], "caution": "Some of these results are doubtful; see the notes after them.", "values": {"band_gap_by_G₀W₀_plus_r²SCAN's_shift_by_spin–orbit_coupling_in_eV": 3.27, "least_direct_gap_by_G₀W₀_plus_r²SCAN's_shift_by_spin–orbit_coupling_in_eV": 3.74, "excess_of_the_least_direct_gap_over_the_band_gap_by_G₀W₀_plus_r²SCAN's_shift_by_spin–orbit_coupling_in_eV": 0.47}, "structure": {"cell": {"a": 10.719}, "sites": [["Cs", "8c", 0.25, 0.25, 0.25], ["Ag", "4a", 0, 0, 0], ["Bi", "4b", 0.5, 0.5, 0.5], ["Cl", "24e", 0.2486, 0, 0]], "relaxed_in": "r²SCAN+rVV10", "starting_structure": "a measured one from the Crystallography Open Database"}, "notes_on_the_results": {"notes": ["Band gap in G₀W₀, with spin–orbit coupling: 3.27 eV, indirect, from X to Γ. The least direct gap is 3.74 eV, at X. Without the coupling the band gap is 3.67 eV. The steps and the error that follow are of that gap.", "In r²SCAN without rVV10, G₀W₀'s two edge states lie 2.15 eV apart. The quasiparticles' weights Z are 0.77 at the top and 0.81 at the bottom.", "Convergence: 16 k-points, with the screening and the empty bands cut off at 100 eV, give an unconverged 3.19 eV between the final edge states. Extrapolating the mesh, from 8 and 16 points, changes that by 0.00 eV. The DFT code's own correction for the incomplete basis, taken from two further runs on that finer mesh, one without it and one with it and with the program's own choice of bands and screening cutoff, changes those states' separation by +0.48 eV. An edge lies between the mesh's points, where the correction is interpolated. The numerical error is about ±0.25 eV, mostly from the basis. That error's share from the basis isn't measured for this crystal, but is taken as 40% of the correction, and at least 0.25 eV.", "The compact d levels of Ag converge very slowly with the basis in GW, so where they form a band edge, the gap rests on the DFT code's correction for that basis, and may be off by a few tenths of an eV."], "on_the_method": {"caveats": ["The compact d levels of Ag converge very slowly with the basis in GW, so where they form a band edge, the gap rests on the DFT code's correction for that basis, and may be off by a few tenths of an eV.", "An edge lies between the mesh's points, where the correction is interpolated. The numerical error is about ±0.25 eV, mostly from the basis. That error's share from the basis isn't measured for this crystal, but is taken as 40% of the correction, and at least 0.25 eV."], "uncertainty_of_the_calculation": {"band gap": "0.25 eV"}}}, "run_times": {"this_calculation": ["G₀W₀@r²SCAN quasiparticle energies with their ground state, 2 runs (10 atoms, 746 bands, 100 eV screening cutoff): 53 s (2×2×2 k-mesh) and 62 s (16 k-points) on 4 vCPUs (AMD EPYC).", "G₀W₀@r²SCAN quasiparticle energies without the basis correction, with their ground state (10 atoms, 16 k-points, 746 bands, 100 eV screening cutoff): 23 s on 4 vCPUs (Intel Xeon).", "G₀W₀@r²SCAN quasiparticle energies with the basis correction, with their ground state (10 atoms, 16 k-points, 420 bands, 101 eV screening cutoff): 24 s on 4 vCPUs (Intel Xeon).", "r²SCAN+rVV10 single point with band energies, 2 runs (10 atoms, 3×3×3 k-mesh, bands at 1 k-point): 5 to 6 s each on 4 vCPUs (AMD EPYC).", "r²SCAN single point, 2 runs (10 atoms): 3 s (3×3×3 k-mesh) and 4 s (5×5×5 k-mesh) on 4 vCPUs (AMD EPYC).", "r²SCAN single point with band energies, 3 runs (10 atoms, 3×3×3 k-mesh): from 5 s (bands at 22 k-points) to 7 s (bands at 14 k-points) on 4 vCPUs, summing to 17 s.", "r²SCAN+SOC single point with band energies (10 atoms, 3×3×3 k-mesh, with a search for the band edges over many further k-points): 39 s on 16 vCPUs (AMD EPYC).", "Together these used 24 vCPU-minutes."]}}